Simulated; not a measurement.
{"material": "amorphous Ta₅₀Ti₃₂Bi₁₈ oxide", "nominal_atomic_percent": {"Bi": 5.7, "O": 68.35, "Ta": 15.82, "Ti": 10.13}, "how_its_cells_were_made": "The learned potential PET-MAD-S 1.6 cooled 6 melts of about 100 atoms (starting temperature 3800 to 4300 K) at 84 to 95 K/ps, with its pressure corrected to DFT's, to 45% of their starting temperature, and then to 300 K in a few ps. VASP, in r²SCAN+rVV10 without spin, then relaxed each glass's atoms and volume at 0 K. Springs kept the hot anions from pairing. So fast a quench leaves more disorder than a real glass has, and the composition may really crystallise or unmix.", "cells": 6, "density": {"method": "The volume that VASP's r²SCAN+rVV10 gave after the learned potential's quench.", "known_error": "It was 4% from the measured density (root mean square) in 45 oxide glasses and dense films.", "g_per_cm3": 7.01}, "thermal_conductivity": {"method": "Calculated by the harmonic theory of Allen and Feldman, in r²SCAN+rVV10 without spin, by our plane-wave PAW DFT code. That relaxed each cell's atoms again at its volume, to 0.003 eV/Å, and found its force constants by perturbation theory, at 500 eV and Γ. They were interpolated to 4×4×4 wavevectors, with the long-ranged forces of the Born charges. A mode's diffusivity sums its couplings to the others by the heat flux, and we gave that sum's delta function a Gaussian's standard deviation of 1.1 meV, which is four spacings of the lower half of the modes. The modes have Bose–Einstein statistics, and the structure is frozen at every temperature. Anharmonicity, the long free paths of sound waves, any electrons' heat and a film's interfaces are left out.", "known_error": "It usually reads low, and it failed its check on films. For about 55 bulk oxide glasses at room temperature, it gave a median 0.8 of the measured value, and 0.65 to 1.1 for eight in ten. About a quarter of those were measured as diffusivities, which we multiplied by our own heat capacities. For 19 oxide and nitride films the median was 0.8 too, but that range was 0.5 to 1.6, and it predicted the changes between one laboratory's films no better than assuming none. In–Zn and In–Ga–Zn oxides read 0.45 to 0.75, and no oxide of Hf or Zr could be checked. Other temperatures are nearly unchecked, and the cold values can be much lower still, as Si₃N₄'s was at 100 K.", "numerical_tests": "In tests on three to fourteen oxide cells each, other k-points, a higher cutoff or HSE06 moved the value at 300 K by under 2%. Twice the atoms moved Al₂O₃'s by 2%, and SiO₂'s by −1 ± 8%. VASP's force constants, with our own sum, agreed within 3% in two cells.", "at_300_k_w_per_m_k": 0.73, "its_standard_error_over_the_cells": 0.02, "by_cell_at_300_k_w_per_m_k": {"1": 0.762, "2": 0.791, "3": 0.687, "4": 0.684, "5": 0.733, "6": 0.722}, "thermal_diffusivity_at_300_k_mm2_per_s": 0.314, "by_temperature_w_per_m_k": {"100 K": 0.352, "150 K": 0.492, "200 K": 0.596, "250 K": 0.673, "300 K": 0.73, "400 K": 0.803, "500 K": 0.845, "600 K": 0.871}}, "minimum_thermal_conductivity": {"method": "Cahill and Pohl's formula, for comparison, with the speeds of sound from Voigt's averages of VASP's r²SCAN+rVV10 elastic constants. For those a learned potential proposed how the ions follow a strain.", "known_error": "For about 75 oxides and nitrides, the value at 300 K was a median 1.0 times the measured one, and 0.7 to 1.6 for eight in ten. Such cells' Young's moduli average about a fifth under the measured ones, so the speeds are probably a tenth low.", "longitudinal_and_transverse_speeds_km_per_s": [4.21, 2.24], "at_300_k_w_per_m_k": 0.79, "at_high_temperature_w_per_m_k": 0.86}, "thermodynamics": {"method": "Our harmonic sums over the same r²SCAN+rVV10 modes of our DFT code, at constant volume.", "known_error": "They weren't checked against measurements. They leave out anharmonicity, expansion, the glass transition and the configurational entropy.", "heat_capacity_j_per_g_k": {"100 K": 0.144, "150 K": 0.211, "200 K": 0.263, "250 K": 0.302, "300 K": 0.332, "400 K": 0.37, "500 K": 0.392, "600 K": 0.406}, "vibrational_entropy_at_300_k_j_per_k_and_mole_of_atoms": 20.7, "zero_point_energy_mev_per_atom": 69.2}, "vibrations": {"method": "Our sums over the same harmonic r²SCAN+rVV10 modes and Allen–Feldman diffusivities of our DFT code, with the cells pooled. A participation ratio is 1 where all atoms share a mode's energy equally.", "known_error": "They weren't checked against measurements. In four cells of various glasses, VASP's wavenumbers agreed within about 5 cm⁻¹ (root mean square). So small a cell describes the lowest band poorly, and overstates a localised mode's participation ratio.", "columns": ["per cent of the modes", "their mean diffusivity in mm²/s", "per cent of the conductivity at 300 K", "their mean participation ratio at Γ", "per cent of the infrared intensity at Γ, by the Born charges of every cell"], "by_wavenumber_per_cm": {"0 to 100": [11.9, 0.426, 21.3, 0.19, 1.3], "100 to 200": [16.8, 0.312, 21.3, 0.34, 5.6], "200 to 300": [16.5, 0.313, 19.5, 0.4, 14.2], "300 to 400": [14.4, 0.306, 14.9, 0.38, 17.0], "400 to 500": [12.1, 0.25, 8.9, 0.3, 15.3], "500 to 600": [9.2, 0.245, 5.5, 0.24, 18.1], "600 to 700": [8.2, 0.278, 4.6, 0.23, 17.0], "700 to 800": [4.2, 0.298, 2.0, 0.21, 6.3], "800 to 900": [4.3, 0.297, 1.6, 0.19, 3.6], "900 to 1000": [2.3, 0.152, 0.3, 0.1, 1.7], "1000 to 1100": [0.1, 0.015, 0.0, 0.04, 0.0]}}, "dielectric_response": {"method": "Perturbation theory in r²SCAN+rVV10 by our DFT code, on a shifted 2×2×2 mesh, with the ions' part from the harmonic modes at Γ. One soft mode can dominate that part in a cell, so these are medians over every cell.", "known_error": "These weren't themselves checked against measurements. In 356 oxide cells both constants were a median 2% above those of a method in VASP, whose static constant erred by about 25% against measured oxides. That one was 1.6 to 1.8 times too high for five of nine films with much La or Zr, and only 0.4 to 0.6 of the four highest measured constants, those of Nb₂O₅, SrTa₂O₆, LaLuO₃ and a bismuth borate.", "electronic_dielectric_constant": 4.94, "static_dielectric_constant": 26.0, "mean_born_charges_e": {"Bi": 4.56, "O": -2.63, "Ta": 6.38, "Ti": 5.06}}, "run_times": ["r²SCAN+rVV10 relaxation, perturbation theory with a field and Allen–Feldman sums in our DFT code, 6 runs (98 to 101 atoms): 543 to 721 s each on 16 vCPUs (AMD EPYC)."]}